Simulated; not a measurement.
{"formula": "La5RhZn2", "space_group": "Pbam", "property": "plasma frequency and Fermi velocity", "method": {"name": "r²SCAN", "program": "The DFT code and BoltzTraP2 26.3.1", "known_error": "In our tests on 28 metals, its plasma frequencies missed the measured ones by 13% in the median and were mostly too high, most of all in the magnets Fe and FeSn, at 1.7 and 2.6 times the measured."}, "notes": ["BoltzTraP2 interpolated the bands from 224 irreducible k-points. The sums over the Fermi surface are at 300 K, without spin–orbit coupling. The plasma frequency is Drude's, unscreened. All electrons are taken to have one mean free path λ, which isn't calculated. Correlations that make electrons heavier are left out."], "values": {"plasma_frequency_eV": 2.08, "rms_fermi_velocity_1e5_m_per_s": 2.15, "resistivity_times_mean_free_path_1e-16_ohm_m2": 26.0, "lowest_plasma_frequency_eV": 1.65, "highest_plasma_frequency_eV": 2.6, "resistivity_times_mean_free_path_along_best_axis_1e-16_ohm_m2": 16.6, "resistivity_times_mean_free_path_along_worst_axis_1e-16_ohm_m2": 41.2}, "structure": {"cell": {"a": 8.073, "b": 11.692, "c": 4.995}, "sites": [["La", "2a", 0, 0, 0], ["La", "4g", 0.1508, 0.2993, 0], ["La", "4h", 0.1758, 0.5911, 0.5], ["Rh", "2c", 0, 0.5, 0], ["Zn", "4h", 0.0659, 0.8486, 0.5]], "relaxed_in": "r²SCAN", "starting_structure": "a calculated one from the Alexandria database"}, "ground_state": {"method": "r²SCAN", "program": "dft", "energy_above_hull_meV_per_atom": 29, "magnetic_order": "none"}, "notes_on_the_results": {"notes": ["The plasma frequency is 2.60 eV along c, 1.86 along a and 1.65 along b, with a root mean square of 2.08. On their own k-mesh, these sums have 1.05 states per eV and atom at the Fermi level.", "The resistivity times λ is 16.6 × 10⁻¹⁶ Ω m² along c, 32.5 along a and 41.2 along b, with a harmonic mean of 26.0."]}, "run_times": {"this_property": ["r²SCAN single point with band energies, 5 runs (16 atoms, 108 k-points): from 19 s (bands at 90 k-points) to 78 s (bands at 320 k-points) on 16 vCPUs, summing to 4.2 min.", "BoltzTraP2, band interpolation and Boltzmann transport, 3 runs (16 atoms, 13 bands): from 3 s (40 irreducible k-points) to 3 s (224 irreducible k-points) on 4 vCPUs (Intel Xeon), summing to 9 s.", "Together these used 68 vCPU-minutes."]}}